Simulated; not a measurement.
{"fragment": "CH2", "formula": "CH2", "covered_by": "CH3*, 8 in the cell, or 7.8 a nm²", "face": "Ir(111)", "about": "Part of a network of reactions for the thermal atomic layer deposition of Ir on itself. The slab was cut from the crystal at rev-vdW-DF2's lattice (a = 3.859 Å), and is 11.1 Å thick, with its lowest 67% of atoms held. In rev-vdW-DF2's tests of this slab with Cl, CO and an adatom, a finer k-mesh than the energies' moved an energy of adsorption by up to 0.02 eV (1.0%), a wider cell (where the site was the same) by 0.05 eV (2.3%), and more held layers by 0.06 eV (2.9%), where the percentages are of those energies' mean size.", "method": "Plane-wave PAW DFT in our DFT code. rev-vdW-DF2 made the structures and vibrations, from starts that learned potentials proposed, and r²SCAN+rVV10, optB88-vdW and RPBE are single points on those structures. optB88-vdW is close kin to rev-vdW-DF2, so their agreement shows little. RPBE has no dispersion, so it binds large fragments too weakly, to the slab and to each other. A star marks what is adsorbed. Energies are electronic, with no zero-point energy unless they say so. PET-MAD ran with D3 dispersion. The slab is Ir96, with its lowest 64 atoms held, in a cell of 1.03 nm² by 27.5 Å, with a dipole correction. Its k-mesh is 2×2 shifted for structures and 3×3 shifted for energies, which are extrapolated from a Gaussian smearing of 0.2 eV. Each energy had a search for lower electronic states. rev-vdW-DF2's also tested for a magnet, and the other methods have spin only where it found one. In a bond or a structure the slab's atoms are marked (s) and the layer's (l), and z is from the slab's highest atom under the layer alone. Atoms count as bonded within 1.22 times the sum of their covalent radii plus 0.1 Å, and hollows of different stacking aren't told apart. Wavenumbers are with the slab held still, so by the reduced mass the stretch of a bond to one of its atoms is too low, by up to about half where that atom is much the lighter. The layer is held still too, so the stretch of a heavy atom's bond to one of its light atoms can be several times too low. The layer's copies are spectators, and whatever the equation names is added to them. Every structure has that same count, which stay whole on the slab but are arranged anew, and its energy is taken against the layer alone, as its own search arranged it, which needn't be the lowest way. What is added can squeeze the spectators into the rest of a small cell, which can cost more than on a wide face at this coverage. Only a metal atom that is added, bare or in a complex, may bond to spectators, and not if one of its ligands is their like. Any other bond to one counts as another species, and so as another step. Whether such a layer would form, or last at a process's temperature, isn't tested here.", "the_layer_alone_in_rev-vdW-DF2": {"copies_by_their_bonds": {"C to 1 Ir": 8}}, "known_errors": ["Against 9 binding energies of H, O and small molecules on Ru, Rh and Ir, derived from measurements, the mean absolute error was 0.33 eV (29% of the mean size) in rev-vdW-DF2, 0.49 (43%) in r²SCAN+rVV10, 0.33 (29%) in optB88-vdW and 0.29 (25%) in RPBE. In rev-vdW-DF2, all of them were too strong. RPBE's error is mostly that of NH₃ and two alkanes, which it binds too weakly or not at all. In rev-vdW-DF2, 7 differences between them of over 0.2 eV (0.61 on average) were 25% off, and 100% had the right sign. So rev-vdW-DF2 missed our pass mark (0.2 eV and 25%, with differences under 50% off and 85% right in sign). Trends between faces are barely tested. No measured case had a halogen, a precursor or a large ligand, or was on Mo or a compound.", "That check is of clean faces. Among spectators only two values were checked, water's binding among O on Ru and CO's barrier to burning among O on Rh (with 0.44 of a layer, against the measured 0.5), and the mean absolute error was 0.18 eV (20% of the mean size) in rev-vdW-DF2, 0.33 (37%) in r²SCAN+rVV10, 0.18 (21%) in optB88-vdW and 0.27 (30%) in RPBE. These are too few for a pass.", "A lower arrangement may exist. A fragment that is no step's reactant has seldom had such a start.", "Of 161 random states and tops on covered faces, a search twice as long from another seed found one lower by over 0.1 eV for 29 (18%), by 1.12 eV at most, and only a higher one for 25. It found one for 1 of the 2 that had none.", "In 14 random cases with no spin in the narrower cells, VASP's r²SCAN+rVV10 gave the saddles' heights over their two ends within 0.008 eV of this program's on average (1.0% of their mean size), and 0.04 eV at worst."], "search": "The learned potential PET-MAD relaxed 72 starts, and then 32 changes to the lowest. Some were set aside, as a spectator broke up (12 starts); a spectator rose out of contact with the slab (5 starts); it broke up (1 start). Another learned potential relaxed the lowest again. DFT relaxed 5 of the proposed structures.", "reaction": "CH4(g) → CH2* + H2(g)", "its_energy_eV": {"covered": {"rev-vdW-DF2": 1.57, "r²SCAN+rVV10": 1.48, "optB88-vdW": 1.71, "RPBE": 2.44, "range": "0.96 eV, 53% of their mean size (0.23 eV without RPBE)", "signs": "agree"}, "clean": {"rev-vdW-DF2": 0.65, "r²SCAN+rVV10": 0.64, "optB88-vdW": 0.69, "RPBE": 1.12}}, "rise_from_the_clean_face_eV": {"rev-vdW-DF2": 0.91, "r²SCAN+rVV10": 0.83, "optB88-vdW": 1.03, "RPBE": 1.32, "range": "0.49 eV, 48% of their mean size (0.20 eV without RPBE)", "signs": "agree"}, "in_rev-vdW-DF2": {"bonded": "C to 2 Ir", "bonded_on_the_clean_face": "C to 2 Ir", "bonds_to_the_slab_Å": {"C1–Ir(s)": [2.06, 2.07]}, "own_bonds_Å": {"C1–H2": 1.1, "C1–H3": 1.1}, "bader_charge_e": -0.24, "bader_charges_e": {"C1": -0.29, "H2": 0.02, "H3": 0.03}, "work_function_eV": {"the_layer_alone": 4.86, "with_it": 4.71}, "wavenumbers_cm-1": "191 391 583 631 678 851 1343 2897 2974", "to_the_nearest_spectators_Å": ["H2–H(l) 2.03", "H3–H(l) 2.05", "H3–H(l) 2.14"], "structure_Å": "C1 0.00 0.00 1.51; H2 -0.82 0.47 2.08; H3 0.74 -0.42 2.20; Ir(s) -0.55 -1.21 -0.07; Ir(s) 0.80 1.08 -0.07; H(l) -0.88 2.46 2.52; H(l) 1.37 -2.37 2.39; H(l) 2.88 -0.33 2.26"}, "doubts": ["Some of these results are doubtful; see the notes after them."], "notes_on_the_results": {"doubts": ["In rev-vdW-DF2 2 of 5 starts of CH2* didn't stay as they were. The lowest of those became CH* + H*, 0.53 eV below the given state, which may be short-lived.", "In rev-vdW-DF2 1 of 2 starts of CH2* on the clean face didn't stay as they were. The lowest of those became CH* + H*, 0.62 eV below the given state, which may be short-lived."]}, "run_times": ["a search for a fragment's layers with the learned potential PET-MAD (152 atoms): 4,405 s on 16 vCPUs (AMD EPYC).", "anneals by molecular dynamics, and relaxations with a learned potential, and not DFT (128 atoms): 128 s on one shared H100.", "relaxations with a learned potential, and not DFT, 2 runs (128 to 131 atoms): 1 to 2 s each on one shared H100.", "rev-vdW-DF2 relaxation of a slab in our DFT code, 10 runs (128 to 131 atoms): 72 to 454 s each on 16 vCPUs (AMD EPYC, Intel Xeon).", "rev-vdW-DF2 single point on a slab in our DFT code, with a search for lower electronic states, 3 runs (128 to 131 atoms): 56 to 1,372 s each on 16 vCPUs (AMD EPYC, Intel Xeon).", "a search for a fragment's poses with the learned potential PET-MAD (99 atoms): 127 s on 16 vCPUs (AMD EPYC).", "a search for a fragment's poses among spectators with the learned potential PET-MAD (131 atoms): 547 s on 16 vCPUs (Intel Xeon).", "r²SCAN+rVV10 single point on a slab in our DFT code, with a search for lower electronic states, 2 runs (128 to 131 atoms): 213 to 553 s each on 16 vCPUs (AMD EPYC).", "optB88-vdW single point on a slab in our DFT code, with a search for lower electronic states, 2 runs (128 to 131 atoms): 77 to 253 s each on 16 vCPUs (AMD EPYC, Intel Xeon).", "RPBE single point on a slab in our DFT code, with a search for lower electronic states, 2 runs (128 to 131 atoms): 59 to 127 s each on 16 vCPUs (AMD EPYC, Intel Xeon).", "rev-vdW-DF2 force constants of an adsorbate by finite differences in our DFT code (131 atoms): 704 s on 16 vCPUs (AMD EPYC)."]}